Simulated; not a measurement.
{"formula": "Ag5PdSe5", "space_group": "C2/m", "property": "relaxed structure and formation energy", "method": {"name": "r²SCAN", "program": "dft", "known_error": "On compounds other than oxides and halides in our tests, it missed measured formation enthalpies by 0.06 eV per atom and volumes by 1.6% on average. Its competing phases and elements may have used any of our builds. Put on one zero, their energies agreed within 0.13 meV per atom in nine of ten, but about one magnetic run in fifty ended in another state."}, "notes": ["A learned potential took the relaxation's first steps, and DFT finished it. No distortion of lower symmetry was looked for, except any that an order of spins or orbitals brings, so the crystal may be unstable against one.", "The hull is built from a list of measured and predicted phases of these elements, in the same method. Most of those were relaxed by a learned potential and then loosely by DFT, which in a few left the potential's cell as it was.", "In our tests the cohesive energies of 22 transition metals missed by 0.4 eV per atom on average, and a compound carries its elements' errors in proportion.", "The states at the Fermi level are averaged over about 0.1 eV.", "A label such as Ag1 counts that element's sites, in the structure's order.", "The formation energy is relative to fcc Ag, fcc Pd (ferromagnetic in r²SCAN, unlike the real metal; the moments lower that metal by about 10 meV per Pd atom) and trigonal Se.", "Our list of phases has no other structure of this formula, so none was compared."], "values": {"formation_energy_eV_per_atom": -0.116, "energy_above_hull_meV_per_atom": 65, "cohesive_energy_eV_per_atom": 2.94, "band_gap_eV": 0.0, "states_at_fermi_level_per_eV_per_atom": 0.35, "unenhanced_sommerfeld_coefficient_mJ_per_K2_per_mol_of_atoms": 0.83, "density_g_per_cm3": 7.41, "volume_Å3_per_atom": 21.21, "magnetic_order": "none", "dimensions_of_bonding": 3, "is_polar": false, "nearest_neighbours_Å": {"Pd–Se": 2.49, "Ag–Se": 2.55}, "neighbours": {"Ag1": "4 Se (2 at 2.55 and 2 at 2.72 Å) [AgSe₄ square, angles 84 to 96°]", "Ag2": "5 Se at 2.66 to 3.03 Å and 1 Ag at 3.38 Å", "Ag3": "5 Se (4 at 2.67 to 2.81 and 1 at 3.33 Å) and 1 Ag at 3.38 Å", "Pd": "6 Se (2 at 2.49, 2 at 2.60 and 2 at 2.65 Å) [PdSe₆ octahedron]", "Se1": "2 Pd at 2.65 Å and 4 Ag (2 at 2.74 and 2 at 2.76 Å)", "Se2": "1 Pd at 2.49 Å and 5 Ag (3 at 2.55 to 2.66 and 2 at 3.03 to 3.33 Å)", "Se3": "1 Pd at 2.60 Å and 5 Ag at 2.67 to 2.81 Å"}, "shortest_distances_of_other_pairs_Å": {"Ag–Pd": 3.79}, "lowest_mixture_of_other_formulas": [{"formula": "Ag2Se", "space_group": "P2_12_12_1", "share_of_atoms": 0.636, "formation_energy_eV_per_atom": -0.132, "structure_is_from": "the Materials Project"}, {"formula": "PdSe2", "space_group": "Pbca", "share_of_atoms": 0.273, "formation_energy_eV_per_atom": -0.325, "structure_is_from": "the Materials Project"}, {"formula": "AgSe2", "space_group": "Pnnm", "share_of_atoms": 0.091, "formation_energy_eV_per_atom": -0.088, "structure_is_by_analogy": true}], "energy_above_that_mixture_meV_per_atom": 65}, "structure": {"cell": {"a": 12.256, "b": 5.292, "c": 7.588, "beta": 108.51}, "sites": [["Ag", "2a", 0, 0, 0], ["Ag", "4i", 0.3416, 0, 0.6897], ["Ag", "4i", 0.3539, 0, 0.141], ["Pd", "2c", 0, 0, 0.5], ["Se", "2d", 0, 0.5, 0.5], ["Se", "4i", 0.1429, 0, 0.3291], ["Se", "4i", 0.1602, 0, 0.8204]], "relaxed_in": "r²SCAN", "before_relaxation": {"source": "a calculated one from the Alexandria database", "space_group": "C2/m", "cell": {"a": 12.358, "b": 5.342, "c": 7.68, "beta": 108.61}, "sites": [["Ag", "2a", 0, 0, 0], ["Ag", "4i", 0.3404, 0, 0.6871], ["Ag", "4i", 0.3496, 0, 0.1449], ["Pd", "2c", 0, 0, 0.5], ["Se", "2d", 0, 0.5, 0.5], ["Se", "4i", 0.1423, 0, 0.3291], ["Se", "4i", 0.1597, 0, 0.8197]]}}, "notes_on_the_results": {"notes": ["Through its 4 Se, Ag1 shares edges with 2 Ag and 2 Pd, and corners with 12 Ag (Ag–Se–Ag 82 to 172°). Through its 5 Se, Ag2 shares edges with 5 Ag and 3 Pd, and corners with 9 Ag (Ag–Se–Ag 76 to 180°). Through its 5 Se, Ag3 shares edges with 6 Ag and 2 Pd, and corners with 7 Ag (Ag–Se–Ag 76 to 180°) and 2 Pd. Through its 6 Se, Pd shares edges with 12 Ag, and corners with 4 Ag and 2 Pd (Pd–Se–Pd 180°).", "No lower state came from starting with parallel spins."]}, "run_times": {"relaxation_and_ground_state": ["The learned potential PET-MAD, first guess at the structure, which DFT may not use (11 atoms): 10 s on 4 vCPUs (AMD EPYC).", "r²SCAN single point, 2 runs (11 atoms): 19 s (36 k-points, spin-polarised) and 24 s (135 k-points, light settings) on 4 vCPUs (AMD EPYC).", "r²SCAN single point, 3 runs (11 atoms): from 13 s (135 k-points, spin-polarised, light settings) to 21 s (432 k-points) on 16 vCPUs (Intel Xeon), summing to 53 s.", "r²SCAN relaxation (11 atoms, 200 k-points, 7 steps): 29 s on 16 vCPUs (Intel Xeon).", "r²SCAN single point with band energies (11 atoms, 240 k-points, bands at 282 k-points): 49 s on 16 vCPUs (Intel Xeon).", "Together these used 38 vCPU-minutes."]}}